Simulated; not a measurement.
{"formula": "BaCuScS3", "space_group": "Cmcm", "property": "effective masses", "method": {"name": "r²SCAN without spin–orbit coupling or phonons, as the bare bands' conductivity masses, averaged over each edge's carriers at 300 K", "program": "The DFT code and BoltzTraP2 26.3.1", "known_error": "In our tests against HSE06 with spin–orbit coupling, r²SCAN's mean masses were 8% off for the electrons of 12 semiconductors and 13% off for the holes of nine, which were mostly too light."}, "notes": ["A carrier's mass is the harmonic mean over directions.", "The distance to the next band is the least at one k-point, among the states within 0.1 eV of the edge.", "Coordinates of k are in the reciprocal axes of the conventional cell.", "The remaining notes are on the crystal's structure and ground state.", "r²SCAN puts Cu's and Ag's filled d levels too high, so such a compound's gap is typically 0.6 to 1.1 eV too narrow, and can close."], "values": {"electron_mass_mₑ": 0.73, "electron_masses_by_direction_mₑ": {"along a": 0.42, "along b": 1.2, "along c": 1.2}, "electron_density_of_states_mass_mₑ": 0.82, "effective_density_of_conduction_states_at_300_K_per_cm3": 1.9e+19, "conduction_bottom_at": "zone-boundary point k = (0, 1, 0)", "distance_to_the_next_conduction_band_eV": 0.32, "hole_mass_mₑ": 0.84, "hole_masses_by_direction_mₑ": {"along a": 0.43, "along c": 1.2, "along b": 2.4}, "hole_density_of_states_mass_mₑ": 0.97, "effective_density_of_valence_states_at_300_K_per_cm3": 2.4e+19, "valence_top_at": "Γ", "distance_to_the_next_valence_band_eV": 0.1}, "structure": {"cell": {"a": 3.894, "b": 13.443, "c": 9.805}, "sites": [["Ba", "4c", 0, 0.256, 0.25], ["Cu", "4c", 0, 0.5329, 0.25], ["Sc", "4a", 0, 0, 0], ["S", "4c", 0, 0.9375, 0.25], ["S", "8f", 0, 0.3732, 0.5544]], "relaxed_in": "r²SCAN", "starting_structure": "a calculated one from the Materials Project"}, "ground_state": {"method": "r²SCAN", "program": "dft", "energy_above_hull_meV_per_atom": 0, "magnetic_order": "none"}, "run_times": {"this_property": ["r²SCAN single point with band energies (12 atoms, 48 k-points, bands at 64 k-points): 29 s on 4 vCPUs (Intel Xeon).", "r²SCAN single point with band energies, 4 runs (12 atoms, 48 k-points): from 6 s (bands at 141 k-points) to 18 s (bands at 236 k-points) on 16 vCPUs (AMD EPYC), summing to 45 s.", "BoltzTraP2, band interpolation and Boltzmann transport (12 atoms, 6 bands, 405 irreducible k-points): 5 s on 4 vCPUs (Intel Xeon).", "Together these used 14 vCPU-minutes."]}}